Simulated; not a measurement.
{"formula": "Na2AgSrF8", "space_group": "P-1", "property": "band gap", "method": {"name": "HSE06, without phonons or spin–orbit coupling", "program": "dft", "known_error": "We have no test on such magnets, and in our tests on 44 magnetic insulators of 3d metals HSE06 missed the measured gap by 0.7 eV on average."}, "notes": ["Whether the gap is direct is judged in the zone of the magnetic cell, which is twice as large as the crystal's primitive cell and folds its bands.", "The remaining notes are on the crystal's structure and ground state.", "r²SCAN can choose the wrong magnetic order, or give one to a crystal that really has none."], "caution": "The crystal's structure or ground state is in some doubt; see the notes after the results.", "structure": {"cell": {"a": 4.127, "b": 5.438, "c": 7.508, "alpha": 89.91, "beta": 88.36, "gamma": 84.26}, "sites": [["Na", "2i", 0.4815, 0.5152, 0.7463], ["Ag", "1a", 0, 0, 0], ["Sr", "1b", 0, 0, 0.5], ["F", "2i", 0.0732, 0.2455, 0.2166], ["F", "2i", 0.1125, 0.2019, 0.7965], ["F", "2i", 0.3932, 0.7781, 0], ["F", "2i", 0.4853, 0.2537, 0.5093]], "relaxed_in": "r²SCAN", "starting_structure": "a calculated one from the Alexandria database"}, "values": {"band_gap_eV": 1.51, "gap_type": "direct", "least_direct_gap_eV": 1.51, "sizes_of_the_largest_moments_within_atomic_spheres_μB": {"Ag": 0.36, "F": 0.24}}, "ground_state": {"method": "r²SCAN", "program": "dft", "energy_above_hull_meV_per_atom": 53, "band_gap_eV": 0.43, "magnetic_order": "antiferromagnetic", "kind_of_order_is_decided_in_this_method": false}, "notes_on_the_results": {"notes": ["The remaining notes are on the crystal's structure and ground state.", "The magnetic order is undecided, since the lowest states are too close to rank with confidence."]}, "run_times": {"this_property": ["HSE06 single point with band energies (24 atoms, 24 k-points, bands at 5 k-points, spin-polarised): 33 s on 16 vCPUs (AMD EPYC)."]}}